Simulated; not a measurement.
{"formula": "MnCo4Ga3", "space_group": "R-3m", "property": "magnetic moments under pressure", "method": {"name": "r²SCAN, from cells of slightly less and more volume with the shape and atoms relaxed, at 0 K", "program": "dft", "known_error": "In our tests of r²SCAN on three strongly magnetic metals, the net moment's fall with pressure was within 12% of the measured one in two of them, but three times too small in YFe₂, and in 29 crystals whose d ln m/d ln V was 1 or more, another meta-GGA found no magnetic order in half, and typically differed by a factor of two in the rest."}, "notes": ["Those differ slightly, which adds to the error of any difference between the runs, and can by itself fail a check.", "The remaining notes are on the crystal's structure and ground state.", "r²SCAN can give a metal moments that are too large, or that the real one lacks, and can choose the wrong order."], "values": {"log_moment_slope_with_log_volume": 1.56, "hydrostatic_bulk_modulus_GPa": 166}, "structure": {"cell": {"a": 4.051, "c": 19.818}, "sites": [["Mn", "3a", 0, 0, 0], ["Co", "6c", 0, 0, 0.1273], ["Co", "6c", 0, 0, 0.3771], ["Ga", "3b", 0, 0, 0.5], ["Ga", "6c", 0, 0, 0.2548]], "relaxed_in": "r²SCAN", "starting_structure": "a guess, made by putting other elements into another crystal's structure, and relaxing or resizing it with learned potentials"}, "ground_state": {"method": "r²SCAN", "program": "dft", "energy_above_hull_meV_per_atom": 0, "magnetic_order": "antiferromagnetic"}, "notes_on_the_results": {"notes": ["With 2% less and more volume (steps of 0.02 in ln V), and the shape and atoms relaxed, in the same magnetic order, the pressure changes by +3.50 and −3.15 GPa, which is a bulk modulus of 166 GPa. Each 1% of volume changes a by 0.34% and c by 0.32%.", "The integral of the spin density's size, which is 1.01 μB per atom, changes by −3.15% when squeezed and by +3.09% when stretched, so d ln m/d ln V is 1.56."]}, "run_times": {"this_property": ["r²SCAN relaxation in a fixed cell, 4 runs (16 atoms, 432 k-points, spin-polarised): from 31 s to 39 s (both of those: 3 steps) on 16 vCPUs (AMD EPYC), summing to 2.2 min.", "r²SCAN relaxation in a fixed cell (16 atoms, 432 k-points, spin-polarised, 3 steps): 1.8 min on 16 vCPUs (AMD EPYC).", "Together these used 65 vCPU-minutes."]}}